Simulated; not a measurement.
{"formula": "AgCdInS3", "space_group": "Cm", "property": "Bader charges", "method": {"name": "r²SCAN+rVV10, with Bader's analysis of the density", "program": "our DFT code", "known_error": "In our tests on over 100 crystals, our DFT code's and VASP's mean charges of an element differed by 0.01 e in the median, and by about 0.3 e at most, in perchlorates, where our DFT code's match a calculation with all the electrons."}, "notes": ["A Bader charge is not an oxidation state: in a salt it's usually smaller, and in an alloy it also counts how the atoms share the space.", "Our own script averages the atoms' charges, and gives any maximum of the density on a bond between two like atoms of a non-metal or metalloid to those atoms.", "The remaining notes are on the crystal's structure and ground state.", "r²SCAN+rVV10 puts Cu's and Ag's filled d levels too high, so such a compound's gap is typically 0.6 to 1.1 eV too narrow, and can close."], "structure": {"cell": {"a": 13.644, "b": 4.071, "c": 5.881, "beta": 115.64}, "sites": [["Ag", "2a", 0, 0, 0], ["Cd", "2a", 0.3357, 0, 0.3373], ["In", "2a", 0.6627, 0, 0.651], ["S", "2a", 0.167, 0, 0.9071], ["S", "2a", 0.5003, 0, 0.2549], ["S", "2a", 0.829, 0, 0.5848]], "relaxed_in": "r²SCAN+rVV10", "starting_structure": "a calculated one, made by putting other elements into a structure from the Materials Project or the Crystallography Open Database and relaxing it with the learned potential PET-OMat"}, "values": {"mean_charges_e": {"Ag": 0.42, "Cd": 0.93, "In": 1.34, "S": -0.9}, "mean_basin_volumes_Å3": {"Ag": 22.5, "Cd": 20.4, "In": 19.1, "S": 28.4}}, "ground_state": {"method": "r²SCAN+rVV10", "program": "our DFT code", "energy_above_hull_meV_per_atom": 20, "magnetic_order": "none"}, "run_times": {"this_property": ["Our DFT code, r²SCAN+rVV10 single point with Bader charges (6 atoms, 243 k-points): 18 s on 4 vCPUs (AMD EPYC)."]}}